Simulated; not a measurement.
{"formula": "Na2CaThF8", "space_group": "I-4m2", "property": "band gap", "method": {"name": "HSE06, without phonons or spin–orbit coupling, but for the values that name the coupling", "program": "dft"}, "notes": ["The change that spin–orbit coupling makes to the gap is from HSE06 made self-consistent with it."], "structure": {"cell": {"a": 5.511, "c": 10.996}, "sites": [["Na", "2a", 0, 0, 0], ["Na", "2c", 0, 0.5, 0.25], ["Ca", "2b", 0, 0, 0.5], ["Th", "2d", 0, 0.5, 0.75], ["F", "16j", 0.2377, 0.2523, 0.6264]], "relaxed_in": "r²SCAN", "starting_structure": "a calculated one from the Alexandria database"}, "values": {"band_gap_eV": 9.15, "gap_type": "direct", "valence_top_at": "Γ", "conduction_bottom_at": "Γ", "least_direct_gap_eV": 9.15, "band_gap_with_spin_orbit_eV": 9.12, "gap_type_with_spin_orbit": "indirect, but nearly direct", "least_direct_gap_with_spin_orbit_eV": 9.14}, "ground_state": {"method": "r²SCAN", "program": "dft", "energy_above_hull_meV_per_atom": 6, "band_gap_eV": 7.71, "band_gap_with_spin_orbit_eV": 7.65, "magnetic_order": "none"}, "notes_on_the_results": {"on_the_method": {"known_error": "In our tests on 19 halides to which it gave over 6 eV, HSE06 was 2 eV narrower than the measured gap on average."}}, "run_times": {"this_property": ["HSE06 single point with band energies, 2 runs (12 atoms): 6 s (3×3×3 k-mesh, bands at 1 k-point) and 12 s (32 k-points, bands at 4 k-points) on 16 vCPUs (Intel Xeon).", "HSE06+SOC single point with band energies (12 atoms, 3×3×3 k-mesh, bands at 1 k-point): 2.2 min on 16 vCPUs (Intel Xeon).", "Together these used 41 vCPU-minutes."]}}